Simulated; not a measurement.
{"formula": "NiWO4", "space_group": "P2_1/c", "property": "refractive index and optical absorption", "method": {"name": "r²SCAN+U by independent particles, moved to HSE06's gap, without excitons, local fields, phonons or spin–orbit coupling", "program": "dft", "known_error": "We have no test on magnets, and in our tests on 54 other crystals with direct gaps over 1.2 eV, it missed the refractive index measured below the gap by 3% on average."}, "notes": ["In a magnet one shift for all transitions is crude, and those within an ion's own shell, which colour many such crystals, are missing. If p, d or f levels of W form a band edge, spin–orbit coupling mixes them, which can brighten a weak or forbidden transition, though not one that parity forbids, and can shrink the spread between polarisations.", "The onsets share the error of HSE06's gap. In our tests on 44 magnetic insulators of 3d metals, HSE06 missed the measured gap, mostly an edge of absorption, by 0.7 eV on average, and was usually too wide.", "The remaining notes are on the crystal's structure and ground state.", "In our tests on oxides of divalent Mn or Ni, the gap in r²SCAN with a U was mostly too narrow, by up to 1.8 eV.", "r²SCAN+U can choose the wrong magnetic order, or give one to a crystal that really has none."], "caution": "Some of these results are doubtful; see the notes after them.", "structure": {"cell": {"a": 5.531, "b": 4.684, "c": 5.539, "beta": 114.06}, "sites": [["Ni", "2a", 0, 0, 0], ["W", "2d", 0.5, 0, 0.5], ["O", "4e", 0.1769, 0.1879, 0.3755], ["O", "4e", 0.3634, 0.7121, 0.6727]], "relaxed_in": "r²SCAN+U (U = 2.4 eV on Ni and 3 eV on W)", "starting_structure": "a calculated one from the Alexandria database"}, "values": {"refractive_index_at_long_wavelengths": 2.45, "electronic_permittivity": 6.01, "refractive_index_at_589_nm": 2.64, "refractive_index_at_589_nm_by_polarisation": {"at 11° from c": 2.53, "along b": 2.61, "at 35° from a": 2.77}, "birefringence_at_long_wavelengths": 0.214, "birefringence_at_589_nm": 0.24, "abbe_number": null, "onset_of_direct_absorption_at_1_per_μm_eV": 2.45, "onset_above_band_gap_eV": 0.63, "onset_of_direct_absorption_at_10_per_μm_eV": 3.35, "direct_absorption_at_589_nm_per_μm": 0.21, "efficiency_of_an_ideal_solar_cell_0.5_μm_thick_by_direct_absorption_percent": 12.2}, "ground_state": {"method": "r²SCAN+U", "program": "dft", "energy_above_hull_meV_per_atom": 88, "magnetic_order": "antiferromagnetic"}, "notes_on_the_results": {"notes": ["Every transition is moved up by 0.52 eV, which makes the least direct gap 1.85 eV, as in HSE06. The band gap in HSE06 is 1.82 eV, and without phonons nothing is absorbed between the two.", "The transition across r²SCAN+U's least direct gap is weak: its Kane energy 2|p|²/m is 0.02 eV, as a mean over polarisations. The first transition at that point whose mean Kane energy is 1 eV or more lies 1.77 eV higher.", "Direct absorption that is under 1 per μm, but can still matter in a thick piece, begins at the least direct gap of 1.85 eV.", "Some polarisation reaches 1 per μm at 2.25 eV, and at 2.69 eV all of them do, a spread of 0.44 eV. The first polarisation lies along b and the last along c, 90° apart.", "Up to 9 eV, the mean ε₂, smoothed, has a peak of 8.5 at 4.6 eV.", "Light of 589 nm lies above the direct gap, so the index there is the real part of a complex one, which we haven't tested and which can change fast with the wavelength. The mean index rises by 0.1533 from 656 to 486 nm, for an Abbe number of 10.7, which doesn't count, since the crystal absorbs at or near those wavelengths.", "Sunlight (AM1.5G) offers 19.0 mA/cm² above the band gap of 1.82 eV, of which a film 500 nm thick on a mirror, with no reflection at its front, absorbs 8.8. With only the radiative loss of a perfect absorber with that gap, a film's efficiency would be 12.2%.", "The remaining notes are on the crystal's structure and ground state.", "The crystal lies 88 meV per atom above another structure of this formula, a measured one (COD 8103678) in space group P2/c."]}, "run_times": {"this_property": ["HSE06 single point with band energies (24 atoms, 24 k-points, bands at 4 k-points, spin-polarised): 61 s on 16 vCPUs (AMD EPYC).", "r²SCAN+U single point with independent-particle optics, 2 runs (24 atoms, 144 k-points, spin-polarised): 74 s (1 k-point for the optics, 70 empty bands) and 26 min (102 empty bands) on 16 vCPUs (AMD EPYC).", "Together these used 7.4 vCPU-hours."]}}